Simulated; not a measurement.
{"formula": "La4RhIn3", "space_group": "P4/mmm", "property": "optical response and colour of a metal", "method": {"name": "r²SCAN", "program": "dft", "known_error": "In our tests on 21 metals, its reflectance near 633 nm missed the measured one by 4 percentage points in the median, but by 19 to 28 in copper, TiN and AuAl₂, and in an earlier test by 38 in VN."}, "notes": ["The spectrum is that of independent particles, without local fields or spin–orbit coupling. The free electrons' damping isn't calculated, but taken as 0.1 eV. The transitions between bands are smeared by 0.1 eV, and their lifetimes, which would smooth peaks and dips, are left out.", "A reflectance is a flat surface's at normal incidence, and the colour is that of its mirror reflection in daylight. They and ε are means over polarisations. The film is free-standing and has that mean ε, and the sunlight is AM1.5G. The sphere is far smaller than the wavelength, and a value for a range is a mean over photon energy.", "These are the figures of the magnetic order that is given, and can change much with that order. The plasma energy and colour can be far off if the moments are false. r²SCAN misplaces the f levels of La, so the transitions from or to them are unreliable.", "The lowest plasmon is taken as the first energy at which ε₁ rises through zero with an ε₂ under 2, or under 5 if that zero is sharp. The strongest peak of energy loss can lie far higher. Over 8 eV ε₁ often grazes zero, so the plasmon can be many eV wide, and another zero could have counted. Its energy hasn't been tested against measurement."], "caution": "The crystal's structure or ground state is in some doubt; see the notes after the results.", "values": {"unscreened_plasma_energy_of_free_electrons_eV": 3.41, "least_unscreened_plasma_energy_over_polarisations_eV": 2.39, "polarisation_of_plasmon_and_onset": "across c", "lowest_plasmon_eV": 11.33, "interband_onset_eV": null, "reflectance_percent": {"450 nm": 54, "550 nm": 57, "633 nm": 57, "650 nm": 57}, "permittivity_at_633_nm": {"ε1": -2.3, "ε2": 22}, "interband_ε2": {"0.5 eV": 64, "0.75 eV": 50, "1 eV": 34, "1.25 eV": 25, "1.5 eV": 23, "2 eV": 22, "3 eV": 12, "5 eV": 7.4}, "plasmonic_quality_−ε1/ε2_at_633_nm": 0.1, "colour_CIELAB": {"L*": 80, "a*": -1, "b*": 3, "C*": 3}, "sunlight_absorbed_by_an_opaque_piece_percent": 41, "daylight_through_a_10_nm_film_percent": 23, "width_of_hyperbolic_range_eV": 0.0, "absorption_of_a_small_sphere_in_water_um2_per_um3": {"400 to 700 nm": 17, "700 to 1350 nm": 5.6}, "mean_interband_ε2_from_800_to_2500_nm": 37}, "structure": {"cell": {"a": 3.624, "c": 17.473}, "sites": [["La", "2g", 0, 0, 0.0989], ["La", "2g", 0, 0, 0.3676], ["Rh", "1c", 0.5, 0.5, 0], ["In", "1d", 0.5, 0.5, 0.5], ["In", "2h", 0.5, 0.5, 0.237]], "relaxed_in": "r²SCAN", "starting_structure": "a calculated one from the Alexandria database"}, "ground_state": {"method": "r²SCAN", "program": "dft", "energy_above_hull_meV_per_atom": 65, "magnetic_order": "ferromagnetic", "kind_of_order_is_decided_in_this_method": false}, "notes_on_the_results": {"notes": ["The free electrons' plasma energy is 3.41 eV (3.8 across c and 2.4 along c). The plasmon is given for light polarised across c, where the crystal conducts best. That polarisation's ε₁ first rises through zero at 1.44 eV, but with an ε₂ of 24 that is too damped to count as a plasmon. The lowest zero that is sharp, or has little loss, is the plasmon at 11.33 eV.", "For light polarised across c, the ε₂ of the transitions between bands is already over 1 at 0.3 eV, the lowest energy that is looked at, so no onset is given. A clear window, in which it stays under 1 just above the plasmon, is looked for only where the plasmon lies under 5 eV.", "At 633 nm, depending on the polarisation, it reflects 59% across c and 52% along c, a contrast of 7 points.", "The absorption of a small sphere of it in water has no strong, clear peak between 0.5 and 5 eV, but rises to 70 μm² per μm³ by 5 eV. The sphere's plasmon needs ε₁ near −3.5 and a small ε₂.", "From 1.45 eV to 1.84 eV, ε₁ is negative for one polarisation and positive for another, and that is the widest of several such stretches. But to count as hyperbolic it has to be larger in size than ε₂ in both, and no such range is 0.05 eV wide. Within that stretch it comes nearest at 1.75 eV, where ε is 0.62 + 24i across c and −3.2 + 20i along c.", "The remaining notes are on the crystal's structure and ground state.", "The magnetic order is undecided, since the lowest states are too close to rank with confidence. DFT often gives a metal weak moments that the real one lacks, so this one's may not be real."]}, "run_times": {"this_property": ["r²SCAN single point with independent-particle optics (8 atoms, 392 k-points, 170 bands, k·p interpolation between the k-points, spin-polarised): 4.7 min on 4 vCPUs (Intel Xeon)."]}}